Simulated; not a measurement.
{"formula": "AlGeSe", "space_group": "R-3m", "property": "lattice thermal conductivity", "of": {"temperature_K": 600}, "method": {"name": "the phonons' Boltzmann equation with three-phonon, four-phonon and isotope scattering, and wave-like tunnelling between branches, on forces from r²SCAN+rVV10", "program": "The DFT code, phono3py 4.13 and FourPhonon 1.3, with our own scripts for the force constants", "known_error": "In our test of r²SCAN+rVV10 near 300 K on 14 crystals of layers or chains, and none of molecules, it was typically a factor of 1.4 from the measured value, and mostly too high."}, "notes": ["The conductivity is a mean over directions, for the perfect lattice as it is at 0 K, whether or not that survives to this temperature.", "The force constants were fitted to the forces in 124 randomly displaced supercells, with Born charges found by perturbation theory with r²SCAN.", "Across weak bonds the value is the least sure: in three layered crystals, other random supercells moved it by 11 to 24%, and the ratio of the best direction to the worst by up to 37%.", "The strongest bonds set the cubic forces' share, which says little of a loosely held atom.", "The carriers' medians are weighted by the heat that each mode carries, and that of the free path needn't be the product of the other two. These medians follow whichever modes still carry the heat, so more scattering can raise them.", "The carriers' speed along a direction is only its part that way, and the figures that name no direction are of the mean.", "Branches are counted from the lowest at each wavevector.", "The phonons' mesh has 2,025 wavevectors, and a listed mode's share of the heat is that of all its equivalent wavevectors together. The modes nearest Γ also stand for the longer waves that the mesh misses, so their shares, and those of the lowest frequencies, depend on the mesh. The four-phonon rates are sampled at random, so the lifetime and share of a mode that is scattered mostly that way can be far off.", "Tunnelling between branches is in the conductivity, and is left out of the shares of the heat and of the medians.", "The grains' walls are taken to scatter every phonon. The values by axis within one grain include tunnelling.", "The crystal is taken as perfectly ordered, and any mixing of its elements on one kind of site, as in a solid solution, would usually lower the conductivity, and greatly if their masses differ widely.", "Wavevectors q are in the reciprocal axes of the conventional cell."], "caution": "Some of these results are doubtful; see the notes after them.", "values": {"conductivity_W_per_m_K": 10, "conductivity_by_axis_W_per_m_K": {"a": 15, "b": 15, "c": 1.2}, "isotopically_pure_conductivity_W_per_m_K": 11, "conductivity_in_100_nm_grains_W_per_m_K": 5.7, "conductivity_by_axis_within_one_100_nm_grain_W_per_m_K": {"a": 8.3, "b": 8.3, "c": 0.6}, "frequency_below_which_heat_is_carried_in_100_nm_grains_cm-1": {"50%": 77, "90%": 138}, "percent_of_heat_by_the_lowest_three_branches_in_100_nm_grains": 51, "lattice_thermal_diffusivity_mm2_per_s": 6.1, "isochoric_heat_capacity_MJ_per_m3_K": 1.67, "heat_carriers": {"median_free_path_nm": 53, "median_speed_km_per_s": 2.3, "median_lifetime_ps": 20, "percent_of_heat_capacity_that_carries_half_the_heat": 2.1}, "heat_carriers_along_the_best_direction": {"median_speed_km_per_s": 2.0, "median_lifetime_ps": 20, "percent_of_heat_capacity_that_carries_half_the_heat": 1.5}, "heat_carriers_along_the_worst_direction": {"median_speed_km_per_s": 1.4, "median_lifetime_ps": 60, "percent_of_heat_capacity_that_carries_half_the_heat": 0.08}, "frequency_below_which_heat_is_carried_cm-1": {"50%": 61, "90%": 122}, "percent_of_heat_by_frequency_cm-1": {"0 to 40": 40, "40 to 60": 10, "60 to 80": 18, "80 to 100": 15, "100 to 120": 7, "120 to 140": 5, "140 to 160": 2, "over 160": 4}, "percent_of_heat_by_branch": {"1": 16, "2": 28, "3": 21, "4": 7, "5": 5, "6": 9, "7 to 18": 13}, "modes_that_carry_the_most_heat": [{"branch": 2, "at": "q = (1/15, 0, 0)", "equivalent_wavevectors": 6, "frequency_cm-1": 20, "speed_km_per_s": 2.9, "lifetime_ps": 250, "percent_of_heat": 4.2}, {"branch": 3, "at": "q = (1/15, 0, 0)", "equivalent_wavevectors": 6, "frequency_cm-1": 34, "speed_km_per_s": 4.9, "lifetime_ps": 89, "percent_of_heat": 4.1}, {"branch": 3, "at": "q = (1/15, 0, 1/3)", "equivalent_wavevectors": 6, "frequency_cm-1": 34, "speed_km_per_s": 4.8, "lifetime_ps": 81, "percent_of_heat": 3.0}, {"branch": 2, "at": "q = (0, 1/15, 1/3)", "equivalent_wavevectors": 6, "frequency_cm-1": 21, "speed_km_per_s": 2.8, "lifetime_ps": 230, "percent_of_heat": 3.0}, {"branch": 3, "at": "q = (0, 1/15, 1/3)", "equivalent_wavevectors": 6, "frequency_cm-1": 35, "speed_km_per_s": 4.8, "lifetime_ps": 60, "percent_of_heat": 2.2}, {"branch": 2, "at": "q = (1/15, 0, 1/3)", "equivalent_wavevectors": 6, "frequency_cm-1": 21, "speed_km_per_s": 2.9, "lifetime_ps": 130, "percent_of_heat": 1.8}, {"branch": 3, "at": "q = (1/15, 0, 2/3)", "equivalent_wavevectors": 6, "frequency_cm-1": 35, "speed_km_per_s": 4.5, "lifetime_ps": 48, "percent_of_heat": 1.2}, {"branch": 2, "at": "q = (1/15, 1/15, 1/3)", "equivalent_wavevectors": 12, "frequency_cm-1": 37, "speed_km_per_s": 3.2, "lifetime_ps": 46, "percent_of_heat": 1.1}], "heat_capacity_weighted_anharmonic_linewidth_percent_of_frequency": 1.4, "cubic_forces_at_classical_thermal_displacements_percent_of_harmonic": 23, "four_phonon_percent_of_heat_carrying_phonons_scattering": 16, "tunnelling_percent_of_conductivity": 1}, "structure": {"cell": {"a": 3.859, "c": 33.795}, "sites": [["Al", "6c", 0, 0, 0.2522], ["Ge", "6c", 0, 0, 0.18], ["Se", "6c", 0, 0, 0.3827]], "relaxed_in": "r²SCAN+rVV10", "starting_structure": "a calculated one, made by putting other elements into a structure from the Materials Project or the Crystallography Open Database and relaxing it with the learned potential PET-OMat"}, "ground_state": {"method": "r²SCAN+rVV10", "program": "dft", "energy_above_hull_meV_per_atom": 12, "magnetic_order": "none"}, "notes_on_the_results": {"notes": ["The conductivity would be 23% higher without four-phonon scattering, and 8% lower in the relaxation-time approximation.", "Our own correction for the longest sound waves, which phono3py's mesh samples poorly, gives 10% of the conductivity.", "By the fitted force constants, the lowest optical mode at Γ is 56 cm⁻¹, moving the atoms mostly perpendicular to c, with 77% of its kinetic energy on Se and 23% on Al; and the lowest mode of the waves that double the cell, at q = (0, 0, 3/2), is 17 cm⁻¹, moving the atoms mostly perpendicular to c, with 46% of its kinetic energy on Ge, 40% on Se and 14% on Al. Under 40 cm⁻¹ the fit can be off by tens of cm⁻¹, and can hide a weak instability. A mode can be low because its atoms are heavy, so these shares needn't show which atom is held most loosely.", "A separate calculation of its harmonic spectrum, by frozen waves, found no imaginary mode at its own wavevectors.", "The remaining notes are on the crystal's structure and ground state.", "At its size, the gap in r²SCAN+rVV10 is typically 20 to 40% too narrow, by our tests, and can be under half the real one."]}, "run_times": {"this_property": ["Drawing of randomly displaced supercells: 1 s on 4 vCPUs (AMD EPYC).", "r²SCAN+rVV10 single point, 98 runs: from 8 s (24 atoms, 20 k-points) to 17 s (30 atoms, 24 k-points) on 16 vCPUs, summing to 17 min.", "r²SCAN+rVV10 single point, 30 runs (18 atoms): from 13 s (18 k-points) to 20 s (20 k-points) on 4 vCPUs (AMD EPYC), summing to 8.4 min.", "r²SCAN DFPT permittivity and Born charges with their ground state (6 atoms, 169 k-points, 968-point k-mesh for the density and further k-points of its own for the field's response): 49 s on 16 vCPUs (AMD EPYC).", "phono3py and FourPhonon, phonon Boltzmann transport with three-phonon scattering and randomly sampled four-phonon processes, after a fit of force constants to given forces (6 atoms, 2,025 three-phonon q-points): 3.9 min on 16 vCPUs (AMD EPYC).", "Together these used 6.3 vCPU-hours."]}}